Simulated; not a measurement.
{"formula": "MnGaSn", "space_group": "I4/mmm", "property": "Raman spectrum", "method": {"name": "harmonic modes at Γ, from force constants by displacements in r²SCAN", "program": "The DFT code, with our own scripts for the modes and their symmetries", "known_error": "In our tests on 8 metals, half of 23 measured Raman lines were met within 2.1%, but three were 13 to 15% off."}, "notes": ["The lines' areas aren't calculated.", "Scattering by magnons is left out.", "The k-points can move a metal's low modes far: in our tests a denser mesh raised one by half in one metal, and made a large imaginary one real in another.", "The values leave out spin–orbit coupling.", "The remaining notes are on the crystal's structure and ground state.", "r²SCAN puts grey tin, the reference for Sn, about 0.1 eV per atom too far below white tin, the metal (against the real difference in Mehl et al., arXiv:2010.07168). So a metal's formation energy can be about 0.1 eV too high for each Sn atom, as our fit to measured intermetallics also finds, with a wide scatter. That changes its energy above the hull only where elemental Sn is a competing phase.", "r²SCAN can give a metal moments that are too large, or that the real one lacks, and can choose the wrong order.", "r²SCAN's large moments on Mn made several metals' volumes over 5% too large in our tests."], "caution": "Some of these results are doubtful; see the notes after them.", "structure": {"cell": {"a": 4.257, "c": 12.514}, "sites": [["Mn", "4c", 0, 0.5, 0], ["Ga", "4e", 0, 0, 0.1315], ["Sn", "4e", 0, 0, 0.3495]], "relaxed_in": "r²SCAN", "starting_structure": "a calculated one from the Alexandria database"}, "values": {"lines_allowed_by_symmetry": 4, "strongest_line_cm-1": null, "strongest_line_percent_of_area": null, "strongest_line_efficiency_1e-9_per_cm_per_sr": null, "total_efficiency_1e-9_per_cm_per_sr": null, "lines": [{"frequency_cm-1": 76, "symmetry": "Eg", "kinetic_energy_and_motion": "Sn 69%, Ga 31%"}, {"frequency_cm-1": 119, "symmetry": "A1g", "kinetic_energy_and_motion": "Sn 63%, Ga 37%"}, {"frequency_cm-1": 142, "symmetry": "Eg", "kinetic_energy_and_motion": "Ga 69%, Sn 31%"}, {"frequency_cm-1": 188, "symmetry": "A1g", "kinetic_energy_and_motion": "Ga 63%, Sn 37%"}], "optical_modes_by_where_symmetry_allows_them": {"Raman": "2A1g + 2Eg", "infrared": "2A2u + 3Eu", "neither Raman nor infrared": "B2u"}}, "ground_state": {"method": "r²SCAN", "program": "dft", "energy_above_hull_meV_per_atom": 77, "magnetic_order": "antiferromagnetic", "kind_of_order_is_decided_in_this_method": false}, "notes_on_the_results": {"notes": ["In r²SCAN the crystal has no gap, so any laser would be in resonance.", "A separate calculation of its harmonic spectrum, by frozen waves, found no imaginary mode at its own wavevectors.", "The remaining notes are on the crystal's structure and ground state.", "The magnetic order is undecided, since the lowest states are too close to rank with confidence."]}, "run_times": {"this_property": ["r²SCAN finite-difference Γ-point phonons with their ground state (12 atoms, 384 k-points, spin-polarised): 15 min on 16 vCPUs (Intel Xeon)."]}}